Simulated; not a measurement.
{"formula": "ScFe4B2", "space_group": "Cmmm", "property": "magnetic ground state among collinear orders", "method": {"name": "r²SCAN", "program": "dft", "known_error": "On metals of V to Ni other than oxides and halides in our tests, it told rightly whether a magnet has a net moment or is an antiferromagnet in 82 of 96, made strong magnets' net moments 14% too large on average, and gave moments to 13 of 22 that have no magnetic order. Its competing phases and elements may have used any of our builds. Put on one zero, their energies agreed within 0.13 meV per atom in nine of ten, but about one magnetic run in fifty ended in another state."}, "notes": ["The moments are spins alone, and a site's is that within a sphere whose radius is about 0.4 of its atom's shortest bond.", "A label such as Fe1 counts that element's sites, in the structure's order.", "Moments that are too large can reverse the polarisation's sign, as they do in iron.", "r²SCAN puts the magnetic metals Cr, Fe and Co too low in energy beside many of their compounds, so one that has been made can seem unstable, most of all where that element is among its competing phases.", "In our tests r²SCAN made most magnetic metals' net moments too large, a few by over half. A weak moment can be several times too large, and even a large one may not be real."], "caution": "Some of these results are doubtful; see the notes after them.", "structure": {"cell": {"a": 3.617, "b": 13.267, "c": 3.151}, "sites": [["Sc", "2a", 0, 0, 0], ["Fe", "4i", 0, 0.3265, 0], ["Fe", "4j", 0, 0.1735, 0.5], ["B", "4j", 0, 0.4329, 0.5]], "relaxed_in": "r²SCAN", "starting_structure": "a calculated one from the Alexandria database"}, "values": {"magnetic_order": "ferromagnetic", "kind_of_order_is_decided_in_this_method": true, "net_moment_μB_per_formula_unit": 8.5, "magnetisation_T": 1.31, "site_moments_μB": {"Sc": -0.19, "Fe1": 2.23, "Fe2": 2.44, "B": -0.1}, "spin_polarisation_at_fermi_level_percent": -1, "list_of_orders": [{"order": "parallel spins", "energy_meV_per_magnetic_atom": 0}, {"order": "spins opposed in none of the Fe1–Fe2 pairs at 2.40 Å, none at 2.57 Å and all of the Fe1–Fe1 pairs at 4.61 Å", "energy_meV_per_magnetic_atom": 8.2}, {"order": "spins opposed in none of the Fe1–Fe2 pairs at 2.40 Å, all at 2.57 Å and none of the Fe1–Fe1 pairs at 4.61 Å", "energy_meV_per_magnetic_atom": 75}, {"order": "spins opposed in all of the Fe1–Fe2 pairs at 2.40 Å, none at 2.57 Å and all of the Fe1–Fe1 pairs at 4.61 Å", "energy_meV_per_magnetic_atom": 317}]}, "ground_state": {"method": "r²SCAN", "program": "dft", "energy_above_hull_meV_per_atom": 99}, "notes_on_the_results": {"notes": ["By their coarse meshes of k-points, the list's energies can be several meV off.", "The polarisation is averaged over about 0.1 eV, and is negative since it favours the minority spin.", "This is the lowest state found from 36 collinear starts. The list's distances and energies, per Fe, are from rougher runs with fewer k-points, on the structure relaxed from parallel spins. With the two compared states relaxed and with the full k-points, the best other state lies 6.7 meV per Fe higher. The list leaves out further states, from +81 up."]}}